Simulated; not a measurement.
{"formula": "BaMo2O3(PO4)(P2O7)", "space_group": "Cc", "property": "orbital make-up of the electronic states", "method": {"name": "r²SCAN+U (U = 2.7 eV on Mo), with Löwdin's projections of the states", "program": "our DFT code", "known_error": "In our tests on eleven compounds of Cr to Ni, VASP's U, which acts on other orbitals than our DFT code's, gave the d states 1 to 9 points more of the valence edge, in one made the lowest empty state another band's, and moved the d states' centre up by up to 0.4 eV and the anion's p down by up to 0.6 in the five where those were compared, while another choice of orbitals often changes a share by 10 to 60% of itself."}, "notes": ["Our DFT code projects the states on free atoms' orbitals, made orthogonal by Löwdin's method, and our own script averages over energy, so counts and shares are approximate.", "A shell's centre is the mean energy of the middle 80% of its filled states, over all its element's atoms, and its marks are the means around their 10% and 90% points. Its count includes its share of the bonds, so a formally empty shell has one too.", "What a shell has below the lowest energy that is counted, as in the 2s bands of N, O and F, is left out, so its count can be short.", "Energies are from the valence-band top, and states are counted down to −12 eV, or −17 for Ba 5p. A shell may have gaps between its marks, so its centre is a mean and needn't be a level. Weight in a distant band can pull a mark far out, and the centre too.", "The U lowers the filled states of the shell that it acts on and raises the empty ones, so these figures depend on its size.", "The shares of the highest filled and the lowest empty state are means over any states that are degenerate with them. Those within 0.3 eV can differ, since a flatter band nearby can outweigh that state.", "The rest of the states lies in shells that aren't named, such as most elements' outer s, or in no orbital, as between the atoms. Most metals' empty p shells aren't projected on, so their neighbours' counts and shares take in part of that weight.", "The empty d shell of Ba is projected on for the shares, and not for the counts.", "The d shell of Ba is wide enough to take in part of the neighbours' states, so its weight in the filled states can be too high.", "These states are calculated without spin–orbit coupling, which would split Ba 5p.", "The remaining notes are on the crystal's structure and ground state.", "The gap in r²SCAN+U may be too narrow, but a U on Mo or W can also open a gap in a crystal that is really a metal.", "r²SCAN+U can choose the wrong magnetic order, or give one to a crystal that really has none.", "A U can give moments to a compound with one d electron that really has none, as it does the metal SrVO₃, and VO₂, whose ions really pair."], "caution": "The crystal's structure or ground state is in some doubt; see the notes after the results.", "structure": {"cell": {"a": 13.123, "b": 9.698, "c": 8.673, "beta": 99.54}, "sites": [["Ba", "4a", -0.0013, 0.0434, -0.0025], ["Mo", "4a", 0.1529, 0.3326, 0.3436], ["Mo", "4a", 0.348, 0.1506, 0.1687], ["P", "4a", 0.0087, 0.4313, 0.0031], ["P", "4a", 0.2207, 0.1146, 0.8079], ["P", "4a", 0.2842, 0.3926, 0.6966], ["O", "4a", 0.0552, 0.3327, 0.1376], ["O", "4a", 0.0812, 0.2284, 0.439], ["O", "4a", 0.0913, 0.4945, 0.9192], ["O", "4a", 0.1135, 0.0629, 0.7481], ["O", "4a", 0.2225, 0.2758, 0.7703], ["O", "4a", 0.2284, 0.4773, 0.2275], ["O", "4a", 0.2327, 0.2062, 0.2717], ["O", "4a", 0.2352, 0.1093, 0.9882], ["O", "4a", 0.2699, 0.3644, 0.5184], ["O", "4a", 0.3095, 0.0498, 0.7436], ["O", "4a", 0.3829, 0.3087, 0.1152], ["O", "4a", 0.3976, 0.394, 0.7585], ["O", "4a", 0.4402, 0.1632, 0.3872], ["O", "4a", 0.4511, 0.046, 0.0705]], "relaxed_in": "r²SCAN+U (U = 2.7 eV on Mo)", "starting_structure": "a calculated one from the Materials Project"}, "values": {"filled_shells": {"Ba 5p": {"electrons_per_atom": 6.0, "centre_eV": -11.22, "lower_mark_eV": -11.5, "upper_mark_eV": -10.2}, "Mo 4d": {"electrons_per_atom": 3.4, "centre_eV": -5.16, "lower_mark_eV": -7.9, "upper_mark_eV": -1.9}, "P 3p": {"electrons_per_atom": 1.1, "centre_eV": -6.24, "lower_mark_eV": -9.3, "upper_mark_eV": -3.2}, "O 2p": {"electrons_per_atom": 4.9, "centre_eV": -3.9, "lower_mark_eV": -7.6, "upper_mark_eV": -1.7}}, "shares_within_0.3_eV_of_the_valence_band_top_percent": {"Mo 4d": 49, "O 2p": 47, "P 3p": 1, "the rest": 3}, "shares_within_0.3_eV_of_the_conduction_band_bottom_percent": {"Mo 4d": 63, "O 2p": 31, "P 3p": 1, "the rest": 4}, "shares_of_the_highest_filled_state_percent": {"O 2p": 51, "Mo 4d": 45, "P 3p": 1, "the rest": 2}, "shares_of_the_lowest_empty_state_percent": {"Mo 4d": 58, "O 2p": 35, "P 3p": 2, "Ba 5d": 1, "the rest": 4}, "other_spins_edge_below_the_valence_band_top_eV": 1.27, "other_spins_edge_above_the_conduction_band_bottom_eV": 0.1, "top_and_bottom_have_opposite_spins": false}, "ground_state": {"method": "r²SCAN+U", "program": "our DFT code", "energy_above_hull_meV_per_atom": 0, "magnetic_order": "ferromagnetic", "kind_of_order_is_decided_in_this_method": false}, "notes_on_the_results": {"notes": ["The highest energy at which Ba 5p holds most of the states is −11.09 eV, with no empty range between that and the next filled states.", "The remaining notes are on the crystal's structure and ground state.", "The magnetic order is undecided, since the lowest states are too close to rank with confidence.", "The gap depends on the order: in r²SCAN+U and on the same k-points, another state, with opposed spins and no net moment, has a gap that is 0.20 eV wider.", "The electrons with a U may settle in several states, and this is the lowest that a search found in this cell."]}, "run_times": {"this_property": ["Our DFT code, r²SCAN+U single point with density of states, 2 runs (40 atoms, 48 k-points, 7×7×7 k-mesh for the density of states, spin-polarised): 8.4 to 10 min each on 16 vCPUs (AMD EPYC).", "Of these, the runs added for the analysis of the shells (methods run: r²SCAN+U) used 2.2 vCPU-hours.", "Of these, the runs added for the analysis of the band edges (methods run: r²SCAN+U) used 2.7 vCPU-hours.", "A calculation may also rest on runs that weren't added for it."]}}